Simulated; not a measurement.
{"formula": "MgFe2O4", "space_group": "Imma", "property": "a first look at the phonon spectrum and its stability", "method": {"name": "harmonic phonons in a learned potential, starting from the crystal as relaxed in r²SCAN+U (U = 2.5 eV on Fe)", "program": "the learned potential PET-OMat", "settings": {"potential": "PET-OMat"}, "run_in": "PET-OMat", "by_quantity": ["standard entropy: PET-OMat, harmonic, on a structure that the potential relaxed and DFT didn't, at 298 K", "heat capacity: PET-OMat, harmonic, at constant volume, on a structure that the potential relaxed and DFT didn't, at 298 K", "highest phonon at Γ without LO–TO splitting: PET-OMat, harmonic, on a structure that the potential relaxed and DFT didn't"], "in_general": "The potential, and not DFT, relaxes the crystal. Force constants come from moving each atom in a supercell. A potential has no electric fields or spins, so the LO–TO splitting is missing. In PET-MAD, 14 of 217 non-magnetic crystals known at room temperature have imaginary modes, and nine in ten of the stable ones' entropies lie within 8% of measured ones (CRC Handbook; Robie and Hemingway, 1995). The potential gives the forces, and no DFT is run. Our own scripts relax the crystal, and find the force constants and frequencies at the calculated wavevectors. phonopy interpolates, and the scripts sum over its modes.", "caveats": ["The real crystal is a cubic spinel that is mostly inverse, with Mg and Fe mixed on the octahedral sites. This is an ordered model of the wholly inverse one, in Imma, whose a and b axes lie at 45° to the cube's."]}, "notes": ["Dispersion: every mode's frequency in cm⁻¹ along three lines from Γ, in the reciprocal axes of the conventional cell, up to the wave that doubles the primitive cell. A point with * is interpolated."], "structure": {"cell": {"a": 5.928, "b": 5.93, "c": 8.367}, "sites": [["Mg", "4a", 0, 0, 0], ["Fe", "4c", 0.25, 0.25, 0.25], ["Fe", "4e", 0, 0.25, 0.6194], ["O", "8h", 0, 0.0133, 0.2483], ["O", "8i", 0.2406, 0.25, 0.0117]], "relaxed_in": "r²SCAN+U (U = 2.5 eV on Fe)", "starting_structure": "a guess, made by putting its elements into the structure of NiFe2O4 from the Materials Project"}, "values": {"has_no_imaginary_phonon_by_a_learned_potential": true, "lowest_optical_phonon_at_Γ_(negative_if_imaginary)_by_a_learned_potential_in_cm⁻¹": 153, "highest_phonon_at_Γ_without_the_LO_shift_by_a_learned_potential_in_cm⁻¹": 681, "lowest_phonon_among_the_waves_that_double_the_cell_(negative_if_imaginary)_by_a_learned_potential_in_cm⁻¹": 112, "most_imaginary_phonon_(negative_or_0_if_there_is_none)_by_a_learned_potential_in_cm⁻¹": 0, "top_of_the_phonon_spectrum_by_a_learned_potential_in_cm⁻¹": 699, "mean_phonon_frequency_by_a_learned_potential_in_cm⁻¹": 361, "ratio_of_the_lowest_phonon_gap's_upper_edge_to_its_lower_(1_if_there_is_no_gap)_by_a_learned_potential": 1, "zero-point_energy_by_a_learned_potential_in_meV_per_atom": 67.2, "vibrational_entropy_at_298_K_by_a_learned_potential_in_J/(K·mol_of_atoms)": 16.7, "harmonic_heat_capacity_at_298_K_by_a_learned_potential_in_J/(K·mol_of_atoms)": 19.2}, "notes_on_the_results": {"notes": ["Harmonic phonons in the learned potential PET-OMat, which learned PBE, from moving each atom in a supercell at least 12 Å across. The potential itself relaxed the crystal, to 10.96 Å³ per atom, and every value here is for that structure, which DFT didn't relax. The potential has no electric fields, so a polar insulator's LO–TO splitting is missing, and the top of its spectrum may be too low. PET-OMat learned the oxides and fluorides of Fe with a Hubbard U. PET-OMat takes no spins as input, and learned mostly from parallel ones.", "Stability: no mode is imaginary at the wavevectors that were calculated, and the interpolation finds none between them, though it can miss a weak instability to a uniform strain.", "At Γ the optical modes are at 153, 157, 179, 193, 202, 204, 215, 219, 221, 270, 278, 301, 305, 318, 318, 321, 339, 370, 377, 379, 379, 385, 386, 404, 406, 429, 453, 465, 466, 469, 472, 479, 500, 510, 528, 540, 580, 659 and 681 cm⁻¹. The whole spectrum's top is 699 cm⁻¹.", "On the zone's boundary, where a wave doubles the cell, the lowest mode at each point is 112 cm⁻¹ at q = (0, 1/2, 1/2), 112 cm⁻¹ at q = (1/2, 0, 1/2), 128 cm⁻¹ at q = (0, 0, 1) and 143 cm⁻¹ at q = (1/2, 1/2, 0). The softest has 62% of its kinetic energy on Fe and 29% on O. Here q is in the reciprocal axes of the conventional cell.", "The spectrum has no gap wider than 6 cm⁻¹.", "The mean frequency is 361 cm⁻¹. By element it is 330 for Mg, 253 for Fe and 424 for O. At 298 K the root-mean-square displacement along one axis, averaged over all directions, is 0.072 Å for Mg, 0.065 Å for Fe and 0.073 Å for O.", "The zero-point energy is 67.2 meV per atom, and the vibrational free energy, with it, is 46 meV per atom at 298 K, −32 at 600 K and −191 at 1000 K. At 298 K the entropy is 16.7 and the heat capacity at constant volume 19.2 J/(K·mol of atoms), which is 77% of 3R. These leave out anharmonicity, thermal expansion and any part of the electrons or spins.", "Along (ζ, 0, 0), ζ = 0: 0 (×3), 153, 157, 179, 193, 202, 204, 215, 219, 221, 270, 278, 301, 305, 318, 318, 321, 338, 370, 377, 379, 379, 385, 386, 404, 406, 429, 453, 465, 466, 469, 472, 479, 500, 510, 528, 540, 580, 659, 681; ζ = 1/2*: 81, 134, 139, 173, 175, 194, 196, 206, 213, 215, 224, 256, 258, 301, 309, 329, 329, 330, 337, 340, 344, 350, 366, 375, 376, 402, 409, 424, 426, 435, 453, 457, 477, 487, 492, 494, 516, 521, 626, 642, 649, 674; ζ = 1: 128, 130, 160, 172, 181, 186, 194, 195, 231, 236, 242, 272, 285, 295, 296, 301, 318, 324, 337, 343, 353, 364, 386, 388, 393, 411, 414, 415, 419, 431, 448, 460, 471, 482, 486, 493, 520, 572, 610, 633, 642, 696.", "Along (0, ζ, 0), ζ = 0: as above; ζ = 1/2*: 78, 104, 157, 166, 171, 184, 184, 194, 201, 224, 238, 268, 281, 310, 310, 314, 329, 336, 338, 344, 345, 349, 371, 374, 379, 396, 400, 401, 443, 446, 452, 458, 461, 466, 497, 523, 526, 571, 572, 610, 652, 699; ζ = 1: 128, 130, 160, 172, 181, 186, 194, 195, 231, 236, 242, 272, 285, 295, 296, 301, 318, 324, 337, 343, 353, 364, 386, 388, 393, 411, 414, 415, 419, 431, 448, 460, 471, 482, 486, 493, 520, 572, 610, 633, 642, 696.", "Along (0, 0, ζ), ζ = 0: as above; ζ = 1/2*: 100, 104, 148, 156, 160, 174, 194, 203, 208, 213, 231, 247, 275, 299, 304, 321, 323, 337, 348, 349, 353, 358, 366, 373, 395, 398, 404, 419, 431, 440, 452, 459, 477, 480, 482, 510, 527, 565, 577, 583, 663, 690; ζ = 1: 128, 130, 160, 172, 181, 186, 194, 195, 231, 236, 242, 272, 285, 295, 296, 301, 318, 324, 337, 343, 353, 364, 386, 388, 393, 411, 414, 415, 419, 431, 448, 460, 471, 482, 486, 493, 520, 572, 610, 633, 642, 696."]}, "run_times": {"this_calculation": ["The learned potential PET-OMat, relaxation, and finite-displacement phonons in a supercell (112 atoms, 84 displacements): 47 s on 4 vCPUs (AMD EPYC).", "phonopy, phonon spectrum and thermal properties from given force constants (14 atoms): 2 s on 4 vCPUs (AMD EPYC).", "phonopy, phonon dispersion from given force constants (14 atoms): 2 s on 4 vCPUs (AMD EPYC).", "Together these used 3.4 vCPU-minutes."]}}